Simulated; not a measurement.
{"formula": "Fe7Ge", "space_group": "I4/mmm", "property": "Bader charges", "method": {"name": "r²SCAN, with Bader's analysis of the density", "program": "our DFT code", "known_error": "In our tests on over 100 crystals, our DFT code's and VASP's mean charges of an element differed by 0.01 e in the median, and by about 0.3 e at most, in perchlorates, where our DFT code's match a calculation with all the electrons."}, "notes": ["Sites are numbered by element in the order of the structure's list, and are given only where an element's atoms differ by 0.05 e or more.", "A Bader charge is not an oxidation state: in a salt it's usually smaller, and in an alloy it also counts how the atoms share the space.", "Our own script averages the atoms' charges, and gives any maximum of the density on a bond between two like atoms of a non-metal or metalloid to those atoms.", "Electrons between the atoms, as in an electride, count as an atom's unless the density has a maximum there.", "The remaining notes are on the crystal's structure and ground state.", "r²SCAN puts the magnetic metals Cr, Fe and Co too low in energy beside many of their compounds, so one that has been made can seem unstable, most of all where that element is among its competing phases.", "r²SCAN can give a metal moments that are too large, or that the real one lacks, and can choose the wrong order."], "structure": {"cell": {"a": 3.524, "c": 15.64}, "sites": [["Fe", "2a", 0, 0, 0], ["Fe", "4e", 0, 0, 0.2478], ["Fe", "8g", 0, 0.5, 0.1233], ["Ge", "2b", 0, 0, 0.5]], "relaxed_in": "r²SCAN", "starting_structure": "a calculated one from the Alexandria database"}, "values": {"mean_charges_e": {"Fe": 0.06, "Ge": -0.45}, "charges_of_unlike_sites_e": {"Fe1": 0.09, "Fe2": 0.04, "Fe3": 0.07}, "mean_basin_volumes_Å3": {"Fe": 11.8, "Ge": 14.6}}, "ground_state": {"method": "r²SCAN", "program": "our DFT code", "energy_above_hull_meV_per_atom": 66, "magnetic_order": "ferromagnetic"}, "run_times": {"this_property": ["Our DFT code, r²SCAN single point with Bader charges (8 atoms, 1,125 k-points, spin-polarised): 94 s on 4 vCPUs (AMD EPYC)."]}}